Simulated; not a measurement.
{"formula": "HfCuAl5", "space_group": "P4/mmm", "property": "relaxed structure and formation energy", "method": {"name": "r²SCAN", "program": "dft", "known_error": "On alloys and other crystals with few anions or none in our tests, it missed measured formation enthalpies by 0.05 eV per atom and volumes by 1.5% on average. Its competing phases and elements may have used any of our builds. Put on one zero, their energies agreed within 0.13 meV per atom in nine of ten, but about one magnetic run in fifty ended in another state."}, "notes": ["A learned potential took the relaxation's first steps, and DFT finished it. No distortion of lower symmetry was looked for, except any that an order of spins or orbitals brings, so the crystal may be unstable against one.", "The values with spin–orbit coupling rest on a further run, with no atom moved. All the others leave it out.", "The hull is built from a list of measured and predicted phases of these elements, in the same method. Most of those were relaxed by a learned potential and then loosely by DFT, which in a few left the potential's cell as it was.", "In our tests the cohesive energies of 22 transition metals missed by 0.4 eV per atom on average, and a compound carries its elements' errors in proportion.", "The states at the Fermi level are averaged over about 0.1 eV.", "A label such as Al1 counts that element's sites, in the structure's order.", "The formation energy is relative to hcp Hf, fcc Cu and fcc Al.", "Our list of phases has no other structure of this formula, so none was compared."], "values": {"formation_energy_eV_per_atom": -0.251, "energy_above_hull_meV_per_atom": 90, "cohesive_energy_eV_per_atom": 4.28, "band_gap_eV": 0.0, "states_at_fermi_level_per_eV_per_atom": 0.45, "unenhanced_sommerfeld_coefficient_mJ_per_K2_per_mol_of_atoms": 1.05, "density_g_per_cm3": 5.45, "volume_Å3_per_atom": 16.4, "magnetic_order": "none", "formation_energy_with_spin_orbit_eV_per_atom": -0.25, "band_gap_with_spin_orbit_eV": 0.0, "states_at_fermi_level_with_spin_orbit_per_eV_per_atom": 0.45, "dimensions_of_bonding": 3, "is_polar": false, "nearest_neighbours_Å": {"Cu–Al": 2.48, "Al–Al": 2.74, "Hf–Al": 2.87}, "neighbours": {"Hf": "12 Al (8 at 2.87 and 4 at 2.92 Å) and 2 Cu at 3.36 Å", "Cu": "8 Al at 2.48 Å and 2 Hf at 3.36 Å", "Al1": "8 Al at 2.87 Å and 4 Hf at 2.92 Å [cuboctahedron]", "Al2": "2 Cu at 2.48 Å (113° apart), 7 Al (1 at 2.74, 2 at 2.87 and 4 at 2.92 Å) and 2 Hf at 2.87 Å"}, "lowest_mixture_of_other_formulas": [{"formula": "HfAl3", "space_group": "I4/mmm", "share_of_atoms": 0.571, "formation_energy_eV_per_atom": -0.439, "structure_is_from": "the Materials Project"}, {"formula": "CuAl2", "space_group": "Fm-3m", "share_of_atoms": 0.429, "formation_energy_eV_per_atom": -0.211, "structure_is_from": "the Materials Project"}], "energy_above_that_mixture_meV_per_atom": 90}, "structure": {"cell": {"a": 4.135, "c": 6.717}, "sites": [["Hf", "1a", 0, 0, 0], ["Cu", "1b", 0, 0, 0.5], ["Al", "1c", 0.5, 0.5, 0], ["Al", "4i", 0, 0.5, 0.2957]], "relaxed_in": "r²SCAN", "before_relaxation": {"source": "a calculated one from the Alexandria database", "space_group": "P4/mmm", "cell": {"a": 4.174, "c": 6.739}, "sites": [["Hf", "1a", 0, 0, 0], ["Cu", "1b", 0, 0, 0.5], ["Al", "1c", 0.5, 0.5, 0], ["Al", "4i", 0, 0.5, 0.2961]]}}, "notes_on_the_results": {"notes": ["No lower state came from starting with parallel or opposed spins."]}, "run_times": {"relaxation_and_ground_state": ["The learned potential PET-MAD, first guess at the structure, which DFT may not use (7 atoms): 14 s on 4 vCPUs (AMD EPYC).", "r²SCAN single point, 10 runs: from 5 s (7 atoms, 294 k-points, light settings) to 18 s (14 atoms, 144 k-points, spin-polarised, light settings) on 4 vCPUs (AMD EPYC), summing to 1.8 min.", "r²SCAN relaxation (7 atoms, 384 k-points, 5 steps): 12 s on 4 vCPUs (AMD EPYC).", "r²SCAN single point with band energies (7 atoms, 384 k-points, bands at 186 k-points): 13 s on 4 vCPUs (AMD EPYC).", "r²SCAN single point with density of states (7 atoms, 245 k-points, 1,960-point k-mesh for the density of states): 8 s on 4 vCPUs (AMD EPYC).", "r²SCAN+SOC single point with density of states (7 atoms, 245 k-points, 1,960-point k-mesh for the density of states): 13 s on 16 vCPUs (AMD EPYC).", "Together these used 14 vCPU-minutes."]}}